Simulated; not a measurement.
{"film": "amorphous In–Zn oxide (In:Zn = 1:5)", "defect": "an oxygen vacancy", "method": "Plane-wave PAW DFT in VASP 6.6.1, with the potentials In_d, Ga_d_GW, Zn, O and H, at 450 eV, in a periodic amorphous cell of about 72 metal atoms, made self-consistent at the one k-point (¼, ¼, ¼). Each run begins with a rough one in PBEsol, which in a charged cell gives a BRMIX warning, as it starts from neutral atoms. Every run is a single point at a structure that r²SCAN relaxed in our DFT code, in a cell that a learned potential had quenched. A defect's structure is a minimum from a search about one site. It needn't be the lowest there, nor its charge the stable one. The cell has one defect for about 100 O, and a uniform background cancels any charge. Its O are matched to the perfect film's by the least movement, which also names any vacant site, and a distance from the defect is from the nearest of that site and its H. r²SCAN and LAK are meta-GGAs, and HSE06 is a screened hybrid. A quadrupole coupling, as NMR sees it, is C_Q = eQV_zz/h, where V_zz is the largest principal value in size of the electric field gradient at the nucleus, with the atoms at rest and no spin. η is that tensor's asymmetry, from 0 to 1, and near 1 the sign of C_Q means little. Q is 2.85783 for ²H, −25.58 for ¹⁷O, 772 for ¹¹⁵In, 107 for ⁷¹Ga and 122 for ⁶⁷Zn, in mb (Pyykkö, Mol. Phys. 116, 1328, 2018), the last good to 8%. The cores are frozen, so their polarisation is left out. The atoms described are any H, any hydroxyl's O, the nearest metal to any H on metal and, where electrons are trapped, the nearby metal or pair of metals whose spheres gain most s electrons in r²SCAN. Beside an H, those must also match the metals that hold the electrons in our DFT code. If that leaves no O or no metal, the most changed one is added, which is that within 4 Å whose 1s level the defect moves most, up or down. In, Ga and Zn count as bonded to O within 2.65, 2.35 and 2.5 Å, and to H within 2.45, 2.2 and 2.25, and H to O within 1.3.", "film's_making": "The film is modelled by 6 cubic, periodic and stoichiometric cells of 150 atoms, with no surface and no hydrogen of their own. A learned potential cooled each from a melt, at 30 K/ps from 1,900 to 700 K, at no pressure. Most compositions were cooled more slowly, but those like this one then tend to crystallise. 2 more of this film's cells were dropped for beginning to crystallise. r²SCAN relaxed the cells to zero pressure, though a cube keeps a shear stress of about 1 GPa, and aged them: it put a vacancy (neutral, and +2) or a proton at each O, or a hydride beside each metal atom, relaxed, undid that and relaxed again, and kept any form that was over 0.04 eV lower with no O–O or metal–metal bond. A wider search can still find lower ones. A sputtered or ALD film isn't made so, and its structure may differ.", "known_errors": "Against PySCF's r²SCAN with all electrons in 11 small molecules, the gradients at In, Ga and Zn were on average 10 to 12% too small with the usual potentials, and 2 to 4% with semicore ones, which free the next s and p shells. With either they were about 4% too small at O, and 3% too large at H. In four cells of amorphous InGaZnO₄, semicore potentials raised In's by 10%, Ga's by 9% and Zn's by 4%. No value here is corrected for that. In five defects' cells with the usual potentials, a cutoff of 600 eV or four k-points moved an element's in r²SCAN by under 1% on average. No larger cell was tried, and no second code has repeated a film.", "lab_check": "Against seven measured couplings of Zn, Ga and O in crystalline oxides and hydroxides, r²SCAN's median miss was 20%, which misses our bar of 15%, LAK's 20% and HSE06's 18%. r²SCAN's were 20 to 26% too small at three Ga, 43% at the one Zn, and up to 17% too large at three O. With semicore potentials, which we tried afterwards, its median miss was 18%. We found none at In or H, or in a film.", "series": "Quadrupole couplings: oxygen vacancies in amorphous In–Zn oxide (In:Zn = 1:5)", "cell": {"name": "cell 5, site 104", "atoms_with_no_defect": "In12 Zn60 O78", "side_Å": 12.18, "film's_density_g/cm³": 5.92}, "charge": "+2", "metals_about_the_vacant_site_in_the_perfect_film": "In2Zn2", "atoms_within_4_Å_of_the_defect_or_described_below,_by_their_numbers_in_this_cell,_xyz_in_Å": "the vacant site: 0.00 0.00 0.00; Zn 16: 0.96 -1.12 1.79; Zn 60: -0.27 0.36 -2.36; O 114: -1.71 -0.65 -1.56; In 10: -2.39 0.33 0.18; O 92: -1.28 2.07 0.15; In 8: 1.04 2.44 -0.28; O 90: 1.69 -0.27 -2.14; Zn 37: 2.71 -0.91 -0.59; In 0: -1.12 -2.65 -0.59; O 72: 0.88 2.15 1.83; O 80: 0.24 -2.76 1.04; O 134: 2.65 -0.55 1.36; O 117: -0.45 -0.84 3.01; O 118: 0.02 2.28 -2.23; O 85: -2.48 -1.86 0.80; Zn 55: 0.03 1.13 3.31; O 96: -2.91 0.62 2.19; O 141: 2.97 2.11 -1.04; Zn 48: -0.88 3.32 1.70; O 125: -0.45 -2.98 -2.53; O 110: 2.55 -2.92 -0.77; Zn 26: -1.08 -2.82 2.59", "nuclei": [{"nucleus": "¹⁷O of atom 114", "is": "the most changed O within 4 Å", "neighbours_(and_how_many_O_each_metal_has)": "Zn at 1.94 Å (4 O), Zn at 2.02 Å (4 O), In at 2.11 Å (5 O), In at 2.31 Å (5 O)", "from_the_defect_Å": 2.4, "in_the_perfect_film": "Zn at 1.91 Å (4 O), Zn at 1.99 Å (5 O), In at 2.16 Å (6 O), In at 2.28 Å (5 O)", "moved_from_there_Å": 0.24, "in_the_perfect_film_in_r²SCAN": {"C_Q_MHz": -1.63, "η": 0.73}, "C_Q_MHz": {"r²SCAN": -1.76, "LAK": -1.76, "HSE06": -1.68}, "η": {"r²SCAN": 0.26, "LAK": 0.2, "HSE06": 0.31}}, {"nucleus": "⁶⁷Zn of atom 16", "is": "the most changed metal within 4 Å", "neighbours": "O at 1.83, 1.89 and 1.94 Å; nearest metal Zn at 2.65 Å", "from_the_defect_Å": 2.32, "in_the_perfect_film": "O at 1.92, 1.95, 1.98 and 2.00 Å; nearest metal Zn at 2.82 Å", "moved_from_there_Å": 0.35, "in_the_perfect_film_in_r²SCAN": {"C_Q_MHz": -15.5, "η": 0.53}, "C_Q_MHz": {"r²SCAN": 53.9, "LAK": 54.8, "HSE06": 55.1}, "η": {"r²SCAN": 0.47, "LAK": 0.46, "HSE06": 0.52}}], "other_atoms_within_4_Å": {"columns": "the atom (and its neighbours), its distance from the defect in Å, C_Q in MHz in the perfect film in r²SCAN, the same here in r²SCAN, LAK and HSE06, and η here in r²SCAN", "rows": ["Zn 60 (4 O, was 5 O) 2.40 13.5 18.3 18.6 18.6 0.68", "In 10 (5 O, was 6 O) 2.42 165 176 174 185 0.46", "O 92 (In3Zn) 2.44 2.69 -2.62 -2.46 -2.77 0.46", "In 8 (5 O, was 6 O) 2.67 117 271 268 289 0.52", "O 90 (Zn4) 2.75 -2.17 2.43 2.38 2.49 0.86", "Zn 37 (4 O) 2.92 -18.9 -15.3 -15.7 -16.1 0.60", "In 0 (5 O) 2.94 335 292 287 309 0.84", "O 72 (InZn3) 2.96 -2.48 -3.69 -3.49 -3.87 0.43", "O 80 (InZn3) 2.96 1.96 -1.27 -1.19 -1.42 0.92", "O 134 (Zn4) 3.02 5.09 5.36 5.08 5.57 0.25", "O 117 (Zn4) 3.16 3.42 2.99 2.90 3.03 0.84", "O 118 (In2Zn2) 3.19 2.66 2.12 2.02 2.19 0.96", "O 85 (In2Zn3, was In2Zn2) 3.20 -2.86 -2.41 -2.22 -2.56 0.43", "Zn 55 (4 O) 3.50 18.7 21.4 21.8 21.8 0.58", "O 96 (In2Zn2) 3.70 -2.56 2.45 2.36 2.52 0.68", "O 141 (InZn3, was InZn2) 3.79 3.92 4.46 4.26 4.63 0.55", "Zn 48 (5 O, was 4 O) 3.83 26.4 21.4 22.1 21.8 0.55", "O 125 (InZn3) 3.94 3.06 -3.35 -3.19 -3.55 0.60", "O 110 (Zn4) 3.95 -1.88 -1.93 -1.84 -1.98 0.65", "Zn 26 (5 O, was 4 O) 3.97 34.0 30.2 31.0 30.4 0.43"]}, "run_times": ["r²SCAN ground state, with core levels and field gradients, in VASP, 2 runs (149 to 150 atoms): 380 to 432 s each on 16 vCPUs (AMD EPYC, Intel Xeon).", "LAK ground state, with core levels and field gradients, in VASP (149 atoms): 414 s on 16 vCPUs (Intel Xeon).", "HSE06 ground state, with core levels and field gradients, in VASP (149 atoms): 1,819 s on 16 vCPUs (Intel Xeon)."]}